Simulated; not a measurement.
{"series": "Core levels of the products of the adsorption of the compounds MCl4 on bare amorphous Al₂O₃", "what_changes": "the central atom M", "about": "These values are gathered from the members' own records, and the series may have further members that aren't given here. A pair of members is compared in the methods that have both. The methods disagree on it if two put it in opposite orders, each by more than any stated margin, and it's otherwise too close to tell if one is within that margin. Signs are counted likewise. A percentage is null where the mean size is within the margin. Agreement between methods doesn't show that they're right.", "quantities": [{"quantity": "shift of the named atom's line from the free molecule's, in eV", "methods_and_checks": ["Plane-wave PAW DFT in VASP 6.6.1, as the difference of total energies with and without a core hole, corrected on a surface for the hole's periodic images. Each functional takes the same structure, which r²SCAN+rVV10 in our DFT code relaxed, mostly from a learned potential's proposal. Each element's binding energies are tied to one measured line, so the functionals' agreement on their size shows little, and it's their changes between members that test them. The runs have a frozen core, and on our test molecules r²SCAN's 2p shifts of Al, Si, P and S were on average 6 to 7% larger than all-electron PySCF's, by up to 0.6 eV, and some metals' were off by as large a share or more. A small shift whose initial- and final-state parts nearly cancel can be off by a larger one. A member with unlike atoms of an element gives the sort that its note names. Unless the quantity names an element, that atom can be of another element from one member to the next, as the one that binds comes first. Outside metals each face has its own zero, its vacuum level, so a change of binding energy between faces includes that of their potentials, and spectra wouldn't show it as it stands. Members can differ in their site and coverage, and their own records have the known errors."], "members": [{"member": "SiCl4", "note": "2p3/2 of Si in Cl2Si, bonded to 2 Cl, and to 2 O of the surface; counted from free SiCl4's Si bonded to 4 Cl; its sort is unchecked against measurements", "r²SCAN": -0.47, "HSE06": -0.49, "PBEsol": -0.53}, {"member": "TiCl4", "note": "2p3/2 of Ti in Cl3Ti, bonded to 3 Cl, and to 2 O of the surface; counted from free TiCl4's Ti bonded to 4 Cl; its own record has a doubt; its sort is unchecked against measurements. Its energy was slow to settle, probably as electrons drifted into a level that the hole pulls down, so every functional's value may include some or all of that transfer. Its values, but for PBEsol's, are from a second start, which stops sooner, with less transfer of electrons, and where a transfer is real the first may be the better.", "HSE06": -0.63, "PBEsol": -0.83}, {"member": "ZrCl4", "note": "3d5/2 of Zr in Cl3Zr, bonded to 3 Cl, and to 2 O of the surface; counted from free ZrCl4's Zr bonded to 4 Cl; its sort is unchecked against measurements", "r²SCAN": -0.66, "HSE06": -0.61, "PBEsol": -0.7}, {"member": "HfCl4", "note": "4f7/2 of Hf in Cl3Hf, bonded to 3 Cl, and to 2 O of the surface; counted from free HfCl4's Hf bonded to 4 Cl; its sort is unchecked against measurements", "HSE06": -0.74, "PBEsol": -0.8}]}, {"quantity": "Cl 2p3/2 binding energy from the clean face's vacuum level, in eV", "methods_and_checks": ["Plane-wave PAW DFT in VASP 6.6.1, as the difference of total energies with and without a core hole, corrected on a surface for the hole's periodic images. Each functional takes the same structure, which r²SCAN+rVV10 in our DFT code relaxed, mostly from a learned potential's proposal. Each element's binding energies are tied to one measured line, so the functionals' agreement on their size shows little, and it's their changes between members that test them. The runs have a frozen core, and on our test molecules r²SCAN's 2p shifts of Al, Si, P and S were on average 6 to 7% larger than all-electron PySCF's, by up to 0.6 eV, and some metals' were off by as large a share or more. A small shift whose initial- and final-state parts nearly cancel can be off by a larger one. A member with unlike atoms of an element gives the sort that its note names. Unless the quantity names an element, that atom can be of another element from one member to the next, as the one that binds comes first. Outside metals each face has its own zero, its vacuum level, so a change of binding energy between faces includes that of their potentials, and spectra wouldn't show it as it stands. Members can differ in their site and coverage, and their own records have the known errors."], "members": [{"member": "SiCl4", "note": "2p3/2 of Cl, bonded to Al of the surface; its sort is unchecked against measurements", "r²SCAN": 204.45, "HSE06": 204.44, "PBEsol": 204.46}, {"member": "TiCl4", "note": "2p3/2 of Cl, bonded to Al of the surface; its sort is unchecked against measurements", "r²SCAN": 204.25, "HSE06": 204.24, "PBEsol": 204.28}, {"member": "ZrCl4", "note": "2p3/2 of Cl, bonded to Al of the surface; its sort is unchecked against measurements", "r²SCAN": 204.24, "HSE06": 204.23, "PBEsol": 204.26}, {"member": "HfCl4", "note": "2p3/2 of Cl, bonded to Al of the surface; its sort is unchecked against measurements", "r²SCAN": 204.25, "HSE06": 204.24, "PBEsol": 204.27}], "agreement": {"margin": 0.1, "all methods": {"on_each_member's_sign": {"agree": 4, "disagree": 0}, "on_each_pair's_order": {"agree": 3, "disagree": 0, "too_close_to_tell": 3}}, "HSE06 against r²SCAN": {"on_each_member's_sign": {"agree": 4, "disagree": 0}, "on_each_pair's_order": {"agree": 3, "disagree": 0, "too_close_to_tell": 3}, "mean_difference": -0.01, "mean_absolute_difference_as_percent_of_the_mean_size": 0.0, "mean_absolute_difference_in_changes_between_members_as_percent_of_their_mean_size": 0.0}, "PBEsol against r²SCAN": {"on_each_member's_sign": {"agree": 4, "disagree": 0}, "on_each_pair's_order": {"agree": 3, "disagree": 0, "too_close_to_tell": 3}, "mean_difference": 0.02, "mean_absolute_difference_as_percent_of_the_mean_size": 0.0, "mean_absolute_difference_in_changes_between_members_as_percent_of_their_mean_size": 9.5}}}, {"quantity": "shift from the substrate's own line, of a surface atom that the species has changed, in eV", "methods_and_checks": ["Plane-wave PAW DFT in VASP 6.6.1, as the difference of total energies with and without a core hole, corrected on a surface for the hole's periodic images. Each functional takes the same structure, which r²SCAN+rVV10 in our DFT code relaxed, mostly from a learned potential's proposal. Each element's binding energies are tied to one measured line, so the functionals' agreement on their size shows little, and it's their changes between members that test them. The runs have a frozen core, and on our test molecules r²SCAN's 2p shifts of Al, Si, P and S were on average 6 to 7% larger than all-electron PySCF's, by up to 0.6 eV, and some metals' were off by as large a share or more. A small shift whose initial- and final-state parts nearly cancel can be off by a larger one. A member with unlike atoms of an element gives the sort that its note names. Unless the quantity names an element, that atom can be of another element from one member to the next, as the one that binds comes first. Outside metals each face has its own zero, its vacuum level, so a change of binding energy between faces includes that of their potentials, and spectra wouldn't show it as it stands. Members can differ in their site and coverage, and their own records have the known errors."], "members": [{"member": "SiCl4", "note": "1s of surface O bonded to 2 Al, and to Si of the species; its sort is unchecked against measurements", "r²SCAN": 1.7, "HSE06": 1.73, "PBEsol": 1.67}, {"member": "TiCl4", "note": "1s of surface O bonded to 2 Al, and to Ti of the species; its sort is unchecked against measurements", "r²SCAN": 0.31, "HSE06": 0.39, "PBEsol": 0.32}, {"member": "ZrCl4", "note": "1s of surface O bonded to 2 Al, and to Zr of the species; its sort is unchecked against measurements", "r²SCAN": 0.35, "HSE06": 0.41, "PBEsol": 0.37}, {"member": "HfCl4", "note": "1s of surface O bonded to 2 Al, and to Hf of the species; its sort is unchecked against measurements", "r²SCAN": 0.43, "HSE06": 0.49, "PBEsol": 0.45}], "agreement": {"margin": 0.1, "all methods": {"on_each_member's_sign": {"agree": 4, "disagree": 0}, "on_each_pair's_order": {"agree": 3, "disagree": 0, "too_close_to_tell": 3}}, "HSE06 against r²SCAN": {"on_each_member's_sign": {"agree": 4, "disagree": 0}, "on_each_pair's_order": {"agree": 3, "disagree": 0, "too_close_to_tell": 3}, "mean_difference": 0.0575, "mean_absolute_difference_as_percent_of_the_mean_size": 8.2, "mean_absolute_difference_in_changes_between_members_as_percent_of_their_mean_size": 3.5}, "PBEsol against r²SCAN": {"on_each_member's_sign": {"agree": 4, "disagree": 0}, "on_each_pair's_order": {"agree": 4, "disagree": 0, "too_close_to_tell": 2}, "mean_difference": 0.005, "mean_absolute_difference_as_percent_of_the_mean_size": 2.9, "mean_absolute_difference_in_changes_between_members_as_percent_of_their_mean_size": 3.8}}}]}